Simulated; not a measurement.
{"formula": "LiPbBiCl6", "space_group": "P-31c", "property": "refractive index and optical absorption", "method": {"name": "r²SCAN+rVV10 by independent particles, moved to HSE06's gap, without excitons, local fields, phonons or spin–orbit coupling", "program": "dft", "known_error": "In our tests on 54 crystals with direct gaps over 1.2 eV, it missed the refractive index measured below the gap by 3% on average, while Abbe numbers were about a quarter too high, and absorption near the edge was often only half the measured."}, "notes": ["The onsets share the error of HSE06's gap. In our tests on ten halides of Tl or Pb, HSE06 without spin–orbit coupling missed the measured gap by 0.3 eV on average, either way.", "In our tests on five halides of Tl or Pb, HSE06's gap with the coupling was 0.4 to 1.0 eV narrower than the measured one.", "The remaining notes are on the crystal's structure and ground state.", "Without spin–orbit coupling, the gap in r²SCAN+rVV10 of a compound of Pb, Bi or Po can be far wider than the real one, as it is in PbTe and Bi₂Te₃.", "With spin–orbit coupling a gap in r²SCAN+rVV10 is usually too narrow, so it needn't be nearer the real one than the gap without."], "caution": "Some of these results are doubtful; see the notes after them.", "values": {"refractive_index_at_long_wavelengths": 2.04, "electronic_permittivity": 4.16, "refractive_index_at_589_nm": 2.12, "refractive_index_at_589_nm_by_polarisation": {"across c": 2.13, "along c": 2.11}, "birefringence_at_long_wavelengths": 0.022, "birefringence_at_589_nm": 0.021, "abbe_number": 18, "onset_of_direct_absorption_at_1_per_μm_eV": 3.96, "onset_above_band_gap_eV": 0.06, "onset_of_direct_absorption_at_10_per_μm_eV": 4.44, "direct_absorption_at_589_nm_per_μm": 0, "efficiency_of_an_ideal_solar_cell_0.5_μm_thick_by_direct_absorption_percent": 0.0}, "structure": {"cell": {"a": 6.731, "c": 12.445}, "sites": [["Li", "2c", "1/3", "2/3", 0.25], ["Pb", "2b", 0, 0, 0], ["Bi", "2d", "2/3", "1/3", 0.25], ["Cl", "12i", 0.0174, 0.3645, 0.1298]], "relaxed_in": "r²SCAN+rVV10", "starting_structure": "a calculated one from the Alexandria database"}, "ground_state": {"method": "r²SCAN+rVV10", "program": "dft", "energy_above_hull_meV_per_atom": 25, "magnetic_order": "none"}, "notes_on_the_results": {"notes": ["Every transition is moved up by 0.47 eV, which makes the least direct gap 3.91 eV, as in HSE06. That is also its band gap.", "The transition across r²SCAN+rVV10's least direct gap, at Γ, is allowed: its Kane energy 2|p|²/m is 1.63 eV, as a mean over polarisations (0.00 across c and 4.9 along c). Another strong transition lies only 0.06 eV higher, and isn't counted.", "The polarisations' onsets lie close together: their spread, from where one reaches 1 per μm to where all do, is 0.07 eV.", "Up to 11 eV, the mean ε₂, smoothed by 0.1 eV, has peaks of 5.2 at 5.0 eV and 8.2 at 6.2 eV.", "Spin–orbit coupling, which is left out, narrows the least direct gap by 1.22 eV, and may move the onsets by as much. The Abbe number would be lower, with the edge so near to blue light. A solar cell's efficiency could be far from this one."]}, "run_times": {"this_property": ["HSE06 single point with band energies (18 atoms, 12 k-points, bands at 5 k-points): 33 s on 16 vCPUs (Intel Xeon).", "r²SCAN+rVV10 single point with independent-particle optics (18 atoms, 48 k-points, 162 bands, k·p interpolation between the k-points): 2.1 min on 4 vCPUs (Intel Xeon).", "r²SCAN+rVV10 single point with independent-particle optics (18 atoms, 48 k-points, 1 k-point for the optics, 38 empty bands): 48 s on 4 vCPUs (Intel Xeon).", "Together these used 20 vCPU-minutes."]}}